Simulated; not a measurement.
{"formula": "Sc3Ir2Au", "space_group": "P4/mmm", "property": "orbital make-up of the electronic states", "method": {"name": "r²SCAN, with Löwdin's projections of the states", "program": "our DFT code", "known_error": "In our tests on 61 crystals, our DFT code and VASP agreed within 0.05 eV on a centre and 1 point on a share nine times in ten, but another choice of orbitals often changes a share by 10 to 60% of itself, and typically moves a centre by 0.1 eV, or by 0.3 for an early metal's d and 0.7 for a metal's p."}, "notes": ["Our DFT code projects the states on free atoms' orbitals, made orthogonal by Löwdin's method, and our own script averages over energy, so counts and shares are approximate.", "A shell's centre is the mean energy of the middle 80% of its filled states, over all its element's atoms, and its marks are the means around their 10% and 90% points. Its count includes its share of the bonds, so a formally empty shell has one too.", "Energies are from the Fermi level, and states are counted down to −12 eV, or −17 for Sc 3d. A shell may have gaps between its marks, so its centre is a mean and needn't be a level. Weight in a distant band can pull a mark far out, and the centre too.", "Densities of states are of both spins, and are converged to about 5%, except beside narrow peaks and in dips. Those at the Fermi level are averaged over about 0.1 eV, so beside a steep edge they take in its tail.", "The rest of the states lies in shells that aren't named, such as most elements' outer s, or in no orbital, as between the atoms. Most metals' empty p shells aren't projected on, so their neighbours' counts and shares take in part of that weight.", "The d shell of Sc is wide enough to take in part of the neighbours' states, so its weight in the filled states and at the Fermi level can be too high.", "These states are calculated without spin–orbit coupling, which would split Au 5d and Ir 5d."], "values": {"filled_shells": {"Sc 3d": {"electrons_per_atom": 1.9, "centre_eV": -2.86, "lower_mark_eV": -5.3, "upper_mark_eV": -0.6}, "Ir 5d": {"electrons_per_atom": 8.1, "centre_eV": -3.09, "lower_mark_eV": -4.5, "upper_mark_eV": -1.8}, "Au 5d": {"electrons_per_atom": 9.6, "centre_eV": -5.24, "lower_mark_eV": -6.1, "upper_mark_eV": -3.9}}, "states_at_the_fermi_level_per_eV_per_atom": 0.37, "mean_states_per_eV_per_atom_in_ranges_from_the_fermi_level": {"−1.5 to 0 eV": 0.37, "−0.3 to 0 eV": 0.4, "0 to 0.3 eV": 0.36, "0 to 1.5 eV": 0.79}, "shares_at_the_fermi_level_percent": {"Sc 3d": 46, "Ir 5d": 15, "Au 5d": 4, "the rest": 35}, "states_at_the_fermi_level_per_eV_per_atom_of_its_element": {"Sc 3d": 0.34, "Ir 5d": 0.16, "Au 5d": 0.089}}, "structure": {"cell": {"a": 3.176, "c": 10.417}, "sites": [["Sc", "1a", 0, 0, 0], ["Sc", "2g", 0, 0, 0.3175], ["Ir", "2h", 0.5, 0.5, 0.1612], ["Au", "1d", 0.5, 0.5, 0.5]], "relaxed_in": "r²SCAN", "starting_structure": "a calculated one from the Alexandria database"}, "ground_state": {"method": "r²SCAN", "program": "our DFT code", "energy_above_hull_meV_per_atom": 4, "magnetic_order": "none"}, "notes_on_the_results": {"notes": ["Within 1.5 eV of the Fermi level the density of states, per eV and atom and averaged over about 0.1 eV, is highest (1.20) at +1.10 eV. Within 1.5 eV of the Fermi level it is lowest (0.31) at −0.75 eV."]}, "run_times": {"this_property": ["Our DFT code, r²SCAN single point with density of states (6 atoms, 484 k-points, 3,087-point k-mesh for the density of states): 34 s on 4 vCPUs (AMD EPYC)."]}}